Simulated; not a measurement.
{"formula": "V3Mn2Rh", "space_group": "P4/mmm", "property": "magnetocrystalline anisotropy and orbital moments", "method": {"name": "r²SCAN with spin–orbit coupling, in the projected form, by second variation, summed by tetrahedra", "program": "dft", "known_error": "On 20 ferromagnetic metals in our tests, given their measured structures and orders, it had the measured easy direction for 16 and the anisotropy constant within a factor of two for 10, but another order can reverse its sign. r²SCAN has no unique form for spins that can tilt. On 60 random magnets with small cells, in the DFT code but with smearing, older PAW data and coarser k-meshes, the spin–orbit part in its multicollinear form, which we trust less, differed from the projected form's by a median of 21%, and had the other sign for 6. In the projected form, second variation came within 10% of self-consistent runs for 56 of the 58 of those that had both."}, "notes": ["In the calculated order, spins are opposed in all of the Mn–V1 pairs at 2.58 Å and in all of the Mn–V2 pairs at 2.58 Å. An element's sites are numbered as they come in the structure. The real crystal's pattern can be another.", "The anisotropy is for 0 K, and includes the dipolar energy. We haven't tested the orbital moments against measurements.", "The remaining notes are on the crystal's structure and ground state.", "r²SCAN can give a metal moments that are too large, or that the real one lacks, and can choose the wrong order.", "r²SCAN's large moments on V made several metals' volumes over 5% too large in our tests."], "values": {"anisotropy_constant_MJ_per_m3": -0.4, "anisotropy_energy_meV_per_magnetic_atom": -0.041, "easy_plane_at_right_angles_to": "c", "direction_is_clear_of_the_k_point_error": true, "spin_magnetisation_T": 0.11, "orbital_moments_μB": {"spins along c": {"V1": -0.021, "V2": -0.008, "Mn": 0.01, "Rh": 0.029}, "spins along a": {"V1": -0.021, "V2": -0.008, "Mn": 0.01, "Rh": 0.032}}}, "structure": {"cell": {"a": 2.973, "c": 9.171}, "sites": [["V", "1a", 0, 0, 0], ["V", "2g", 0, 0, 0.3259], ["Mn", "2h", 0.5, 0.5, 0.1623], ["Rh", "1d", 0.5, 0.5, 0.5]], "relaxed_in": "r²SCAN", "starting_structure": "a calculated one from the Alexandria database"}, "ground_state": {"method": "r²SCAN", "program": "dft", "energy_above_hull_meV_per_atom": 60, "magnetic_order": "ferrimagnetic"}, "notes_on_the_results": {"notes": ["Spin–orbit coupling is added to the collinear state by second variation. In r²SCAN the spin moments within atomic spheres are V1 1.95, V2 1.77, Mn −2.82, Rh −0.10 μB. The magnetic atoms are taken to be those of V1, V2 and Mn.", "The spins lie in the plane at right angles to c. Along c they cost 0.041 meV per magnetic atom more, so K = −0.40 MJ/m³, to within about 0.07 from the k-points and how they are summed.", "In meV per magnetic atom, the energy along a less that along c is made of −0.0360 from spin–orbit coupling in second variation with smearing, +0.0092 from removing the smearing and −0.0140 from the dipolar fields between the atoms (without a sample's shape). Half the change in each element's spin–orbit energy is V −0.0038, Mn +0.0006, Rh −0.0311. That splits what two elements cause together equally between them, and would add up to the first part if second order were exact.", "Orbital moments are means over a site's atoms, projected on orthogonalised (Löwdin) atomic orbitals, in second variation, and positive where parallel to the atom's spin.", "The anisotropy field 2|K|/M would be 9.3 T, but no field, magnetic hardness or energy product is given as a value where μ₀M is under 0.2 T.", "The dipolar part is summed over the spin density of the run without spin–orbit coupling. It leaves out each atom's field on itself, taking an atom to be all the points that lie nearest to it. With touching spheres as the atoms, it would be −0.0143 meV per magnetic atom, in place of −0.0140.", "In its projected form, r²SCAN sees the spin density only along the direction that is being tested, so a tilt of the spins away from that direction has no exchange field.", "The finest k-mesh has 3,888 points. The directions' energies are summed on it by tetrahedra, which have no smearing but converge more slowly with the k-mesh. The density, the spin and orbital moments and the elements' shares have a Gaussian smearing of 0.1 eV. The PAW data and the cutoff, of 528 eV, are the defaults of the DFT code."]}, "run_times": {"this_property": ["r²SCAN single point (6 atoms, 486 k-points, spin-polarised): 10 s on 4 vCPUs (Intel Xeon).", "NumPy and SciPy, dipolar sum over the spin density: 2 s on 4 vCPUs (Intel Xeon).", "r²SCAN single point with force-theorem magnetic anisotropy, continued from the converged state (6 atoms, 486 k-points, 3,888-point k-mesh for the non-self-consistent bands, spin-polarised): 79 s on 4 vCPUs (Intel Xeon).", "Together these used 6.1 vCPU-minutes."]}}